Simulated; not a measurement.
{"property": "formation energy and charge levels of a defect in a 2D semiconductor or insulator", "host": "monolayer BiOCl (matlockite type)", "formula": "BiOCl", "defect": "an interstitial of O inside the layer", "symbol": "O_i", "series": ["Interstitials in monolayer BiOCl, with what is put in changing", "Monolayers with O as an interstitial, with the host changing"], "method": "Plane-wave PAW DFT in our DFT code, on a free-standing monolayer that repeats only in its plane, with no symmetry and no vibrations. r²SCAN+rVV10 made 93 rough relaxations in a cell of 54 sites at one k-point, from different sites, remade bonds, random moves and net spins, and from the lowest neutral shapes among 120 relaxations in the learned potential PET-MAD and in another. r²SCAN+rVV10 relaxed the lowest few at each charge in the main cell of 150 sites at Γ, and HSE06, which has no dispersion here, relaxed the lowest few of those, and each charge's shape at the next. r²SCAN+rVV10 also tried HSE06's lowest. rev-vdW-DF2 relaxed only r²SCAN+rVV10's lowest, or failing that HSE06's. Each of these three functionals has its own lattice, which is held. Forces were brought under 0.025 eV/Å. The charges from −2 to +2 were tried. The screened hybrid is a single point on HSE06's structure. It is r²SCAN with a share of exact exchange that follows the sheet's calculated screening, from 16% at short range to 100% at long range. Spin–orbit coupling is only in the values that name it, which are single points with any moment along the normal. Each listed charge's lowest state in the main cell was tested by our DFT code's search for lower electronic states. A charged cell is corrected to a lone defect by our own form of the dielectric-slab correction (after Komsa and others, Phys. Rev. X 4, 031044), with r²SCAN+rVV10's static polarisabilities and the far atoms' potentials.", "lab_check_and_known_error": "This kind missed its lab check for levels, sites and ionisation energies, and passed it for the type of doping. The levels were measured by tunnelling in Mo and W dichalcogenides on substrates, while these sheets are free, and are themselves uncertain by 0.1 to 0.35 eV. With spin–orbit shifts added, HSE06's one-electron levels missed 21 measured depths by 0.30 eV on average (14% of the gap, against a mark of 10%), mostly by being shallower, and ordered 87% of clearly different pairs rightly. Its charge transition levels missed 12 by 0.29 eV (15%), the screened hybrid's by 0.27 (14%), and both ordered only 55% rightly. HSE06 had the measured type of doping in 24 of 26 cases, and the site, shape or spin in 10 of 14, some of them measured on thicker crystals, and two hosts' ionisation energies missed by 3% on average. Before doubtful measurements were set aside those were 25 of 29, 10 of 15 and, for three hosts, 6%. No formation energy was checked against a measurement. In r²SCAN+rVV10, and mostly in Mo and W dichalcogenides, a cell about twice as large moved formation energies and levels by 0.02 eV on average (under 1% of the mean energy or gap), though a shallow carrier's can move by 0.2. In that functional VASP repeated 49 formation energies to 0.02 eV on average (0.7% of their mean size), and 99 levels to under 0.01 eV (0.3% of the gap). In 59 cases from across this kind, a search with three times the starts found an HSE06 state that was over 0.1 eV lower (4% of a typical gap) at 10 of 195 charges, by up to 0.85 eV, though at none in a Mo or W dichalcogenide.", "definitions": "A defect counts as named while its guests stay near their sites and no other atom leaves its own by most of a bond. Other defects of the same atoms, such as swaps, weren't searched in full. Charge transition levels are thermodynamic, between the lowest shapes and spins found at each charge, and include the weakly screened energy of charging a sheet in vacuum. Of the band gaps, only the screened hybrid's and G₀W₀'s have that energy too, so a level just beyond another method's edge (a negative depth) can be inside a free sheet's gap. The screened hybrid's depths can be a few tenths of an eV too large, as its gap is mostly wider than G₀W₀'s and lacks spin–orbit coupling. A substrate or a dielectric would narrow the gap, and make donors and acceptors shallower. A carrier spreads over the cell if its mean weight on the outer half of the atoms is over 60% of that on all. A charge that is only such a carrier isn't counted, and a method that doesn't hold a charge has no value for its levels. A defect that is positive at mid-gap acts as a donor, and one that is negative as an acceptor, while a neutral one may still be a deep trap. There two charges are given where a level lies within 0.1 eV, and a neutral defect's spread carrier counts as given up. The screening length is 2π times the in-plane polarisability. One-electron levels are Kohn–Sham eigenvalues above that method's valence band, aligned by the far atoms with no charge correction. They're among the ten bands on either side of the last filled one, less those that spread over the cell. Without spin or spin–orbit coupling each holds two electrons. HSE06's solid reservoirs have r²SCAN+rVV10's cells, which are scaled to its own minimum unless they hold layers, chains or molecules. In a limit that is rich in one of the host's elements, the monolayer sets the other's, and no further compound is considered. A method in which the monolayer is unstable against its elements has no such limits. Heights count from the bent sheet, and nearest atoms are in Å from the defect's middle, with z along the normal. Moments are Hirshfeld's. A small v is a vacancy.", "notes": ["In HSE06 and r²SCAN+rVV10 neutral O_i is metastable, since the same atoms are lower as another defect, which is described at the end. No barrier between them was calculated, and no other neutral value is of that form.", "O_i(+1) is counted, in r²SCAN+rVV10 and the runs that start from it, with another shape. There: One O lies 0.75 Å from the sheet's middle plane, in line with a site of O along the normal, with 1 O at 1.34 Å and 2 Bi at 2.31 Å. Of the host's atoms, these have drawn apart: Bi–O from 2.30 to 3.00 Å and Bi–O from 2.30 to 3.01 Å.", "O_i(0) is counted, in r²SCAN+rVV10 and the runs that start from it, with another shape. There: One O lies 0.74 Å from the sheet's middle plane, in line with a site of O along the normal, with 1 O at 1.42 Å and 2 Bi at 2.21 Å. Of the host's atoms, these have drawn apart: Bi–O from 2.30 to 2.97 Å (×2).", "At the charge -2 the atoms ended in HSE06 as another defect than when neutral, or didn't settle, so the levels and the stable charges leave it out.", "This interstitial is highly metastable, and pushes one of the host's atoms off its site at only some charges. Each form is the lowest that stayed inside the sheet, so its levels and its stable and mid-gap charges may join different centres, and depend on which forms count.", "In the screened hybrid the charge +1 is stable over less than 0.15 eV, which is within the method's error."], "host_values": {"lattice_constants_Å": {"HSE06": [3.855], "r²SCAN+rVV10": [3.851], "rev-vdW-DF2": [3.877]}, "bonds_in_HSE06_Å": {"Bi–O": [2.3], "Bi–Cl": [3.06]}, "band_gap_eV": {"HSE06": 3.77, "screened hybrid": 4.93, "r²SCAN+rVV10": 3.2, "rev-vdW-DF2": 2.75, "r²SCAN+rVV10 with spin–orbit coupling": 2.85, "G₀W₀ from r²SCAN, on HSE06's structure": 4.82}, "valence_band_from_the_vacuum_eV": {"HSE06": -8.18, "screened hybrid": -8.81, "r²SCAN+rVV10": -7.71, "rev-vdW-DF2": -7.66, "r²SCAN+rVV10 with spin–orbit coupling": -7.74}, "static_screening_length_in_r²SCAN+rVV10_Å": 226.0, "carriers_trapped_by_the_perfect_sheet": {"about": "In the same cells and methods, the sheet with no defect was searched for a pair of holes or of electrons that traps itself, from joined atoms and broken bonds, and in HSE06 for a single carrier, from a few distortions. A positive depth means that they are lower trapped than in the band, and a negative one that the state is metastable. No barrier to trapping was calculated, and none of this was checked against a measurement.", "states": [{"carriers": "two electrons", "structure_in_HSE06": "Of the host's atoms, these have drawn together: Bi–Bi from 3.86 to 3.00 Å. Of the host's atoms, these have drawn apart: Bi–O from 2.30 to 2.90 Å and Bi–O from 2.30 to 2.91 Å.", "transition": "(0/-2)", "below_the_conduction_band_eV": {"HSE06": -0.48, "screened hybrid": 0.02, "r²SCAN+rVV10": -0.71}}, {"carriers": "a hole", "structure_in_HSE06": "No bond is made or broken. The largest moment is 0.16 μB, on Bi.", "transition": "(+1/0)", "above_the_valence_band_eV": {"HSE06": -0.05, "screened hybrid": 0.51}}, {"carriers": "two holes", "structure_in_HSE06": "One O lies 1.30 Å sideways from a site of O, with 1 O at 1.45 Å and 2 Bi at 2.29 Å. From it, that site's other neighbours are 3 O at 3.00 (×2) and 3.87 Å and 2 Bi at 3.45 Å.", "transition": "(+2/0)", "above_the_valence_band_eV": {"HSE06": 0.07, "screened hybrid": 0.5, "r²SCAN+rVV10": -0.53}}]}, "formation_energy_eV_per_formula_unit": {"HSE06": -3.67, "r²SCAN+rVV10": -4.31, "rev-vdW-DF2": -4.11}}, "formation_energy_when_neutral_eV": {"caution": "Some of these results are doubtful; see the notes after them.", "from O₂ gas": {"HSE06": 2.27, "r²SCAN+rVV10": 2.21, "rev-vdW-DF2": 1.99}, "notes_on_the_results": {"caution": ["At the charge 0, r²SCAN+rVV10 has another shape or spin than HSE06, and rev-vdW-DF2 starts from that. At the charge 0 the same atoms were 1.3 eV lower as another defect, in HSE06, which isn't counted."]}}, "energy_released_as_the_free_neutral_atom_joins_the_sheet_eV": {"HSE06": 0.45, "r²SCAN+rVV10": 0.63, "rev-vdW-DF2": 1.09}, "charge_with_the_Fermi_level_at_mid_gap": {"HSE06": "0", "screened hybrid": "0", "r²SCAN+rVV10": "0", "rev-vdW-DF2": "0"}, "charges_stable_within_the_gap": {"HSE06": [2, 0], "screened hybrid": [2, 1, 0, -1]}, "charge_transition_levels": [{"transition": "(+2/+1)", "caution": "Some of these results are doubtful; see the notes after them.", "from_the_vacuum_eV": {"HSE06": -7.48, "screened hybrid": -7.7, "r²SCAN+rVV10": -7.65, "rev-vdW-DF2": -7.6, "r²SCAN+rVV10 with spin–orbit coupling": -7.62}, "above_the_valence_band_eV": {"HSE06": 0.7, "screened hybrid": 1.11, "r²SCAN+rVV10": 0.06, "rev-vdW-DF2": 0.06, "r²SCAN+rVV10 with spin–orbit coupling": 0.12}, "below_the_conduction_band_eV": {"HSE06": 3.07, "screened hybrid": 3.82, "r²SCAN+rVV10": 3.13, "rev-vdW-DF2": 2.69, "r²SCAN+rVV10 with spin–orbit coupling": 2.73}, "notes_on_the_results": {"caution": ["At the charge +1, r²SCAN+rVV10 has another shape or spin than HSE06, and rev-vdW-DF2 starts from that. At the charge +1 the same atoms were 1.3 eV lower as another defect, in r²SCAN+rVV10's rough search, which isn't counted. In HSE06 the charge +1 is never the lowest (negative U)."]}}, {"transition": "(+1/0)", "caution": "Some of these results are doubtful; see the notes after them.", "from_the_vacuum_eV": {"HSE06": -7.5, "screened hybrid": -7.61, "r²SCAN+rVV10": -7.4, "rev-vdW-DF2": -7.37, "r²SCAN+rVV10 with spin–orbit coupling": -7.4}, "above_the_valence_band_eV": {"HSE06": 0.68, "screened hybrid": 1.2, "r²SCAN+rVV10": 0.31, "rev-vdW-DF2": 0.29, "r²SCAN+rVV10 with spin–orbit coupling": 0.34}, "below_the_conduction_band_eV": {"HSE06": 3.09, "screened hybrid": 3.73, "r²SCAN+rVV10": 2.88, "rev-vdW-DF2": 2.46, "r²SCAN+rVV10 with spin–orbit coupling": 2.51}, "notes_on_the_results": {"caution": ["At the charge +1, r²SCAN+rVV10 has another shape or spin than HSE06, and rev-vdW-DF2 starts from that. At the charge 0, r²SCAN+rVV10 has another shape or spin than HSE06, and rev-vdW-DF2 starts from that. At the charge +1 the same atoms were 1.3 eV lower as another defect, in r²SCAN+rVV10's rough search, which isn't counted. At the charge 0 the same atoms were 1.3 eV lower as another defect, in HSE06, which isn't counted. In HSE06 the charge +1 is never the lowest (negative U)."]}}, {"transition": "(0/-1)", "caution": "Some of these results are doubtful; see the notes after them.", "from_the_vacuum_eV": {"HSE06": -4.2, "screened hybrid": -4.15, "r²SCAN+rVV10": -4.02, "r²SCAN+rVV10 with spin–orbit coupling": -4.59}, "above_the_valence_band_eV": {"HSE06": 3.98, "screened hybrid": 4.66, "r²SCAN+rVV10": 3.69, "r²SCAN+rVV10 with spin–orbit coupling": 3.15}, "below_the_conduction_band_eV": {"HSE06": -0.21, "screened hybrid": 0.27, "r²SCAN+rVV10": -0.5, "r²SCAN+rVV10 with spin–orbit coupling": -0.3}, "notes_on_the_results": {"caution": ["At the charge 0, r²SCAN+rVV10 has another shape or spin than HSE06, and rev-vdW-DF2 starts from that. At the charge -1 the carrier is lower when spread over the cell in HSE06 and r²SCAN+rVV10, where a higher state that holds it is counted. At the charge 0 the same atoms were 1.3 eV lower as another defect, in HSE06, which isn't counted. At the charge -1 the same atoms were 2.8 eV lower as another defect, in r²SCAN+rVV10's rough search, which isn't counted."]}}, {"transition": "(+2/0)", "caution": "Some of these results are doubtful; see the notes after them.", "from_the_vacuum_eV": {"HSE06": -7.49, "screened hybrid": -7.65, "r²SCAN+rVV10": -7.53, "rev-vdW-DF2": -7.49, "r²SCAN+rVV10 with spin–orbit coupling": -7.51}, "above_the_valence_band_eV": {"HSE06": 0.69, "screened hybrid": 1.15, "r²SCAN+rVV10": 0.19, "rev-vdW-DF2": 0.17, "r²SCAN+rVV10 with spin–orbit coupling": 0.23}, "below_the_conduction_band_eV": {"HSE06": 3.08, "screened hybrid": 3.78, "r²SCAN+rVV10": 3.01, "rev-vdW-DF2": 2.58, "r²SCAN+rVV10 with spin–orbit coupling": 2.62}, "notes_on_the_results": {"caution": ["At the charge 0, r²SCAN+rVV10 has another shape or spin than HSE06, and rev-vdW-DF2 starts from that. At the charge 0 the same atoms were 1.3 eV lower as another defect, in HSE06, which isn't counted."]}}], "agreement_of_the_methods": "HSE06, r²SCAN+rVV10 and rev-vdW-DF2 agree on the sign of the formation energy from the elements, and span 0.28 eV, or 12% of the largest. HSE06, screened hybrid, r²SCAN+rVV10 and rev-vdW-DF2 agree on its charge at mid-gap. From the vacuum, the 4 functionals' (+2/+1) levels span 0.22 eV, or 6% of HSE06's gap. From the vacuum, the 4 functionals' (+1/0) levels span 0.24 eV, or 6% of HSE06's gap. From the vacuum, the 3 functionals' (0/-1) levels span 0.18 eV, or 5% of HSE06's gap. From the vacuum, the 4 functionals' (+2/0) levels span 0.16 eV, or 4% of HSE06's gap.", "states": [{"charge": 2, "method": "HSE06", "net_spin_μB": 0, "structure": "One O lies in the sheet's middle plane, bridging two atoms, with 2 O at 1.40 Å and 1 Bi at 2.32 Å. Of the host's atoms, these have drawn together: Bi–Cl from 3.06 to 2.62 Å. Of the host's atoms, these have drawn apart: Bi–Cl from 3.06 to 3.56 Å and Bi–O from 2.30 to 3.25 Å (×2).", "Bader_charges_e": ["O -0.18"], "one_electron_levels_in_the_gap_eV": {"HSE06": ["0.15: filled, 57% on O, 29% on Cl, 14% on Bi"], "r²SCAN+rVV10 with spin–orbit coupling": ["0.20 (×2): filled"]}, "charge_correction_eV": 2.16, "nearest_atoms": ["O 0.00 0.00 -0.04", "O 1.32 -0.30 0.29", "O -0.30 1.32 0.29", "Bi -0.95 -0.95 -1.93", "O -0.60 -2.51 -0.28", "O -2.51 -0.60 -0.28", "Bi 1.66 1.66 1.66", "Cl -0.75 -0.75 2.70", "Cl 1.37 1.37 -2.53", "Bi 1.34 -2.58 1.28", "Bi -2.58 1.34 1.28", "Bi -2.43 -2.43 1.09", "Bi 3.40 -0.45 -1.25", "Bi -0.45 3.40 -1.25", "O 3.35 1.44 0.18", "O 1.44 3.35 0.18", "Cl 1.36 -2.43 -2.72", "Cl -2.43 1.36 -2.72", "O 3.21 -2.40 0.02", "O -2.40 3.21 0.02", "Cl 3.29 -0.55 2.70", "Cl -0.55 3.29 2.70", "O 1.34 -4.43 -0.02", "O -4.43 1.34 -0.03"], "next_states_found": [{"higher_by_eV": {"HSE06": 0.27}, "net_spin_μB": 2, "structure": "One O lies 0.63 Å from the sheet's middle plane, in line with a site of O along the normal, with 1 O at 1.21 Å. Of the host's atoms, these have drawn together: Bi–Cl from 3.06 to 2.56 Å and Bi–Cl from 3.06 to 2.57 Å (×3). Of the host's atoms, these have drawn apart: Bi–Cl from 3.06 to 3.51 Å (×2), Bi–Cl from 3.06 to 3.52 Å, Bi–Cl from 3.06 to 3.53 Å, Bi–O from 2.30 to 3.02 Å (×4) and Bi–O from 2.30 to 3.25 Å (×2)."}, {"higher_by_eV": {"HSE06": 0.39}, "net_spin_μB": 2, "structure": "One O lies 0.11 Å from the sheet's middle plane, leaning from its nearest atom, with 1 O at 1.20 Å. Of the host's atoms, these have drawn together: Bi–Cl from 3.06 to 2.55 Å (×2) and Bi–Cl from 3.06 to 2.56 Å (×2). Of the host's atoms, these have drawn apart: Bi–O from 2.30 to 3.07 Å, Bi–O from 2.30 to 3.09 Å, Bi–O from 2.30 to 3.18 Å, Bi–O from 2.30 to 3.27 Å (×2) and Bi–O from 2.30 to 3.36 Å, among others."}]}, {"charge": 1, "method": "HSE06", "net_spin_μB": 1, "structure": "One O lies 0.08 Å from the sheet's middle plane, with 1 O at 1.29 Å and 2 Bi at 2.38 Å. Of the host's atoms, these have drawn together: Bi–Cl from 3.06 to 2.67 Å (×2), Bi–Cl from 3.06 to 2.68 Å and Bi–Cl from 3.06 to 2.69 Å. Of the host's atoms, these have drawn apart: Bi–O from 2.30 to 2.78 Å, Bi–O from 2.30 to 2.80 Å, Bi–O from 2.30 to 3.03 Å (×2), Bi–O from 2.30 to 3.05 Å and Bi–O from 2.30 to 3.18 Å, among others.", "largest_moments_μB": ["O 0.40", "O 0.39"], "Bader_charges_e": ["O -0.41"], "one_electron_levels_in_the_gap_eV": {"HSE06": ["0.17: down, filled, 44% on Cl, 39% on O, 17% on Bi", "1.83: down, empty, 72% on O, 17% on Cl, 11% on Bi"], "r²SCAN+rVV10 with spin–orbit coupling": ["0.13: filled", "0.25: filled", "0.65: empty"]}, "charge_correction_eV": 0.55, "nearest_atoms": ["O 0.00 0.00 0.10", "O 0.92 -0.90 0.10", "Bi -1.76 -0.69 1.54", "O -1.54 1.79 -0.18", "Bi 0.25 1.79 -1.45", "O -1.59 -2.37 0.16", "O 2.51 1.48 0.15", "Cl 0.60 1.49 2.68", "Bi 2.69 -0.20 1.53", "Cl -1.48 -0.33 -2.60", "Bi 0.68 -2.69 -1.46", "O -3.41 -0.39 0.07", "O 0.51 3.47 -0.03", "Cl 0.32 -2.39 2.69", "O 2.48 -2.68 -0.19", "Cl 2.42 -0.56 -2.61", "Bi -1.53 3.46 1.22", "Bi -3.45 1.49 -1.24", "Bi -3.37 -2.37 -1.20", "Bi 2.36 3.46 1.25", "O 4.34 -0.50 0.07", "O 0.42 -4.36 -0.03", "Cl -3.43 1.53 2.67", "Cl -1.35 3.45 -2.84", "Bi -1.43 -4.35 1.26", "Bi 4.30 1.48 -1.21"], "next_states_found": [{"higher_by_eV": {"HSE06": 0.06}, "net_spin_μB": 1, "structure": "One O lies 0.69 Å from the sheet's middle plane, in line with a site of O along the normal, with 1 O at 1.30 Å and 2 Bi at 2.34 Å. Of the host's atoms, these have drawn apart: Bi–O from 2.30 to 3.03 Å and Bi–O from 2.30 to 3.04 Å."}, {"higher_by_eV": {"HSE06": 2.74}, "net_spin_μB": 1, "structure": "One O lies in the sheet's middle plane, bridging two atoms, with 2 O at 1.40 Å and 1 Bi at 2.32 Å. Of the host's atoms, these have drawn together: Bi–Cl from 3.06 to 2.63 Å. Of the host's atoms, these have drawn apart: Bi–Cl from 3.06 to 3.55 Å and Bi–O from 2.30 to 3.24 Å (×2)."}]}, {"charge": 0, "method": "HSE06", "net_spin_μB": 0, "structure": "One O lies 0.06 Å from the sheet's middle plane, with 1 O at 1.39 Å and 2 Bi at 2.21 Å. Of the host's atoms, these have drawn apart: Bi–O from 2.30 to 2.84 Å (×2), Bi–O from 2.30 to 2.98 Å, Bi–O from 2.30 to 3.07 Å and O–O from 2.73 to 3.71 Å.", "Bader_charges_e": ["O -0.67"], "one_electron_levels_in_the_gap_eV": {"HSE06": ["0.12 (×2): filled, 43% on Cl, 39% on O, 19% on Bi"], "r²SCAN+rVV10 with spin–orbit coupling": ["0.23 (×4): filled"]}, "nearest_atoms": ["O 0.00 0.00 0.07", "O 0.96 1.00 0.07", "Bi -1.65 0.29 -1.37", "Bi 0.63 -1.62 1.45", "O -1.72 -1.55 -0.13", "O 2.39 -1.48 0.10", "O -1.43 2.48 0.10", "Bi 0.32 2.62 1.45", "Bi 2.61 0.71 -1.37", "Cl -1.48 0.64 2.73", "Cl 0.36 -1.50 -2.68", "O 0.43 -3.36 0.04", "O -3.41 0.52 -0.01", "Cl 2.44 0.36 2.73", "O 2.68 2.55 -0.13", "Cl 0.60 2.50 -2.68", "Bi -3.43 -1.50 1.24", "Bi -1.48 -3.41 -1.26", "Bi 2.39 -3.31 -1.22", "Bi -3.38 2.39 1.26", "O 0.53 4.37 0.04", "O 4.37 0.49 0.00", "Cl -1.51 -3.41 2.68", "Cl -3.44 -1.42 -2.76", "Bi 4.34 -1.38 1.27", "Bi -1.43 4.31 -1.22"], "next_states_found": [{"higher_by_eV": {"HSE06": 0.06}, "net_spin_μB": 0, "structure": "One O lies 0.72 Å from the sheet's middle plane, in line with a site of O along the normal, with 1 O at 1.40 Å and 2 Bi at 2.21 Å. Of the host's atoms, these have drawn apart: Bi–O from 2.30 to 2.96 Å (×2)."}]}, {"charge": -1, "method": "HSE06", "net_spin_μB": 1, "structure": "One Bi lies 1.29 Å outwards and 0.12 Å sideways from a site of Bi, with 1 O at 2.34 Å and 4 Cl at 2.84 (×2) and 2.86 (×2) Å. From it, that site's other neighbours are 4 O at 3.28, 3.42 (×2) and 3.44 Å. One O lies 1.02 Å from the sheet's middle plane, in line with a site of O along the normal, with 1 O at 1.40 Å and 2 Bi at 2.21 and 2.34 Å. Of the host's atoms, these have drawn apart: Bi–Cl from 3.06 to 3.53 Å, Bi–Cl from 3.06 to 3.54 Å and Bi–O from 2.30 to 3.00 Å.", "largest_moments_μB": ["Bi 0.75"], "Bader_charges_e": ["Bi +1.34", "O -0.67"], "one_electron_levels_in_the_gap_eV": {"HSE06": ["0.19 (×2): up, filled, 52% on O, 31% on Cl, 17% on Bi", "2.51: up, filled, 67% on Bi, 18% on Cl, 15% on O", "0.21: down, filled, 52% on O, 32% on Cl, 16% on Bi", "0.25: down, filled, 53% on O, 29% on Cl, 17% on Bi"], "r²SCAN+rVV10 with spin–orbit coupling": ["0.22 (×2): filled", "0.26 (×2): filled", "2.14: filled", "2.83: empty"]}, "charge_correction_eV": 0.55, "nearest_atoms": ["Bi -0.01 0.89 2.56", "O 0.01 -0.89 1.04", "O 0.00 -0.64 -0.33", "Bi 0.00 -3.06 1.44", "O 0.00 3.07 -0.10", "O -2.15 1.00 -0.09", "O 2.15 1.00 -0.10", "O 1.85 -2.82 0.10", "O -1.86 -2.81 0.10", "Cl 2.22 -0.81 3.03", "Cl -2.23 -0.81 3.02", "Cl -1.98 2.94 2.80", "Cl 1.97 2.94 2.80", "Bi 2.02 -0.85 -1.27", "Bi -2.03 -0.85 -1.27", "Bi -1.88 2.87 -1.22", "Bi 1.87 2.87 -1.22", "Bi 0.00 4.82 1.20", "Bi 3.86 1.03 1.23", "Bi -3.87 1.03 1.23", "Cl 0.00 1.08 -2.75", "O 3.89 -0.98 0.03", "O -3.90 -0.98 0.03", "O 0.00 -4.82 0.06", "Cl 0.00 -2.95 -2.65", "Bi 3.87 -2.84 1.29", "Bi -3.88 -2.84 1.29", "O -1.97 4.88 0.02", "O 1.96 4.88 0.02", "O -3.91 2.99 0.02"]}], "lowest_neutral_shapes_of_the_search": [{"method": "r²SCAN+rVV10, roughly, in the small cell", "above_the_lowest_eV": 0.0, "net_spin_μB": 0, "structure": "One O lies 0.74 Å from the sheet's middle plane, in line with a site of O along the normal, with 1 O at 1.41 Å and 2 Bi at 2.20 Å. Of the host's atoms, these have drawn apart: Bi–O from 2.30 to 2.96 Å (×2)."}, {"method": "r²SCAN+rVV10, roughly, in the small cell", "above_the_lowest_eV": 0.08, "net_spin_μB": 0, "structure": "One O lies 0.06 Å from the sheet's middle plane, with 1 O at 1.41 Å and 2 Bi at 2.20 Å. Of the host's atoms, these have drawn apart: Bi–O from 2.30 to 2.97 Å, Bi–O from 2.30 to 3.04 Å and O–O from 2.72 to 3.67 Å."}, {"method": "r²SCAN+rVV10, roughly, in the small cell", "above_the_lowest_eV": 0.1, "net_spin_μB": 0, "structure": "One O lies in the sheet's middle plane, with 1 O at 1.40 Å and 2 Bi at 2.18 Å. Of the host's atoms, these have drawn apart: Bi–O from 2.30 to 2.99 Å, Bi–O from 2.30 to 3.01 Å and O–O from 2.72 to 3.64 Å."}], "the_same_neutral_atoms_as_another_defect": {"lower_by_eV": {"HSE06": 1.34, "r²SCAN+rVV10": 1.45}, "method": "HSE06", "net_spin_μB": 0, "structure": "One O lies 2.06 Å from the sheet's middle plane, in line with a site of Cl along the normal, with 1 Cl at 1.68 Å. Of the host's atoms, these have drawn apart: Bi–Cl from 3.06 to 3.66 Å, Bi–Cl from 3.06 to 3.67 Å, Bi–Cl from 3.06 to 3.70 Å and Bi–Cl from 3.06 to 3.71 Å."}, "run_times": ["r²SCAN+rVV10 single point in our DFT code (54 atoms): 20 s on 4 vCPUs (AMD EPYC).", "r²SCAN+rVV10 rough relaxations of the search, up to eight in turn, in our DFT code, 18 runs (55 atoms): 109 to 2,270 s each on 4 vCPUs (AMD EPYC, Intel Xeon).", "relaxations with a learned potential, and not DFT (55 atoms): 16 s on one shared H100.", "relaxations with the learned potential PET-MAD, and not DFT (55 atoms): 194 s on 16 vCPUs (Intel Xeon).", "r²SCAN+rVV10 single point in our DFT code, 6 runs (150 to 151 atoms): 66 to 546 s each on 16 vCPUs (AMD EPYC, Intel Xeon).", "r²SCAN+rVV10 relaxation in our DFT code, 15 runs (151 atoms): 129 to 1,025 s each on 16 vCPUs (AMD EPYC, AMD EPYC 9755, Intel Xeon).", "HSE06 single point in our DFT code (150 atoms): 15 s on one H200.", "HSE06 relaxation in our DFT code, 20 runs (151 atoms): 17 to 51 s each on one H100.", "r²SCAN+rVV10 search for a lower electronic state in our DFT code, 8 runs (151 atoms): 198 to 538 s each on 16 vCPUs (AMD EPYC, AMD EPYC 9755, Intel Xeon).", "HSE06 search for a lower electronic state in our DFT code, 8 runs (151 atoms): 44 to 73 s each on one H100.", "screened hybrid single point in our DFT code (150 atoms): 45 s on one H200.", "screened hybrid single point with a search for a lower electronic state in our DFT code, 5 runs (151 atoms): 53 to 164 s each on one H100.", "rev-vdW-DF2 single point in our DFT code (150 atoms): 45 s on 16 vCPUs (AMD EPYC).", "rev-vdW-DF2 relaxation with a search for a lower electronic state in our DFT code, 5 runs (151 atoms): 104 to 762 s each on 16 vCPUs (AMD EPYC, AMD EPYC 9755, Intel Xeon).", "r²SCAN+rVV10 spin–orbit single point in our DFT code (150 atoms): 15 s on one H200.", "r²SCAN+rVV10 spin–orbit single point with a search for a lower electronic state in our DFT code, 4 runs (151 atoms): 19 to 51 s each on one H100."]}